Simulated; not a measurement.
{"fragment": "CO2", "formula": "CO2", "covered_by": "O*, 6 in the cell, or 5.8 a nm²", "face": "Ir(111)", "about": "Part of a network of reactions for the thermal atomic layer deposition of Ir on itself. The slab was cut from the crystal at rev-vdW-DF2's lattice (a = 3.859 Å), and is 11.1 Å thick, with its lowest 67% of atoms held. In rev-vdW-DF2's tests of this slab with Cl, CO and an adatom, a finer k-mesh than the energies' moved an energy of adsorption by up to 0.02 eV (1.0%), a wider cell (where the site was the same) by 0.05 eV (2.3%), and more held layers by 0.06 eV (2.9%), where the percentages are of those energies' mean size.", "method": "Plane-wave PAW DFT in our DFT code. rev-vdW-DF2 made the structures and vibrations, from starts that learned potentials proposed, and r²SCAN+rVV10, optB88-vdW and RPBE are single points on those structures. optB88-vdW is close kin to rev-vdW-DF2, so their agreement shows little. RPBE has no dispersion, so it binds large fragments too weakly, to the slab and to each other. A star marks what is adsorbed. Energies are electronic, with no zero-point energy unless they say so. PET-MAD ran with D3 dispersion. The slab is Ir96, with its lowest 64 atoms held, in a cell of 1.03 nm² by 27.5 Å, with a dipole correction. Its k-mesh is 2×2 shifted for structures and 3×3 shifted for energies, which are extrapolated from a Gaussian smearing of 0.2 eV. Each energy had a search for lower electronic states. rev-vdW-DF2's also tested for a magnet, and the other methods have spin only where it found one. In a bond or a structure the slab's atoms are marked (s) and the layer's (l), and z is from the slab's highest atom under the layer alone. Atoms count as bonded within 1.22 times the sum of their covalent radii plus 0.1 Å, and hollows of different stacking aren't told apart. Wavenumbers are with the slab held still, so by the reduced mass the stretch of a bond to one of its atoms is too low, by up to about half where that atom is much the lighter. The layer is held still too, so the stretch of a heavy atom's bond to one of its light atoms can be several times too low. The layer's copies are spectators, and whatever the equation names is added to them. Every structure has that same count, which stay whole on the slab but are arranged anew, and its energy is taken against the layer alone, as its own search arranged it, which needn't be the lowest way. What is added can squeeze the spectators into the rest of a small cell, which can cost more than on a wide face at this coverage. Only a metal atom that is added, bare or in a complex, may bond to spectators, and not if one of its ligands is their like. Any other bond to one counts as another species, and so as another step. Whether such a layer would form, or last at a process's temperature, isn't tested here.", "the_layer_alone_in_rev-vdW-DF2": {"copies_by_their_bonds": {"O to 3 Ir": 6}}, "known_errors": ["Against 9 binding energies of H, O and small molecules on Ru, Rh and Ir, derived from measurements, the mean absolute error was 0.33 eV (29% of the mean size) in rev-vdW-DF2, 0.49 (43%) in r²SCAN+rVV10, 0.33 (29%) in optB88-vdW and 0.29 (25%) in RPBE. In rev-vdW-DF2, all of them were too strong. RPBE's error is mostly that of NH₃ and two alkanes, which it binds too weakly or not at all. In rev-vdW-DF2, 7 differences between them of over 0.2 eV (0.61 on average) were 25% off, and 100% had the right sign. So rev-vdW-DF2 missed our pass mark (0.2 eV and 25%, with differences under 50% off and 85% right in sign). Trends between faces are barely tested. No measured case had a halogen, a precursor or a large ligand, or was on Mo or a compound.", "That check is of clean faces. Among spectators only two values were checked, water's binding among O on Ru and CO's barrier to burning among O on Rh (with 0.44 of a layer, against the measured 0.5), and the mean absolute error was 0.18 eV (20% of the mean size) in rev-vdW-DF2, 0.33 (37%) in r²SCAN+rVV10, 0.18 (21%) in optB88-vdW and 0.27 (30%) in RPBE. These are too few for a pass.", "A lower arrangement may exist. A fragment that is no step's reactant has seldom had such a start.", "Of 161 random states and tops on covered faces, a search twice as long from another seed found one lower by over 0.1 eV for 29 (18%), by 1.12 eV at most, and only a higher one for 25. It found one for 1 of the 2 that had none.", "In 14 random cases with no spin in the narrower cells, VASP's r²SCAN+rVV10 gave the saddles' heights over their two ends within 0.008 eV of this program's on average (1.0% of their mean size), and 0.04 eV at worst."], "search": "The learned potential PET-MAD relaxed 56 starts, and then 32 changes to the lowest. Another learned potential relaxed the lowest again. DFT relaxed 5 of the proposed structures.", "reaction": "CO2(g) → CO2*", "its_energy_eV": {"covered": {"rev-vdW-DF2": -0.24, "r²SCAN+rVV10": -0.37, "optB88-vdW": -0.31, "RPBE": 0.15, "range": "0.52 eV, 194% of their mean size (0.13 eV without RPBE)", "signs": "differ, but only by RPBE's"}, "clean": {"rev-vdW-DF2": -0.17, "r²SCAN+rVV10": -0.26, "optB88-vdW": -0.22, "RPBE": 0.1}}, "rise_from_the_clean_face_eV": {"rev-vdW-DF2": -0.07, "r²SCAN+rVV10": -0.11, "optB88-vdW": -0.09, "RPBE": 0.04, "range": "0.15 eV, of values near zero (0.04 eV without RPBE)", "signs": "differ, but only by RPBE's"}, "in_rev-vdW-DF2": {"bonded": "no bond to the slab", "bonded_on_the_clean_face": "no bond to the slab", "bonds_to_the_slab_Å": "none, and the nearest contact is 2.85 Å", "own_bonds_Å": {"O1–C2": 1.17, "C2–O3": 1.18}, "bader_charge_e": -0.01, "bader_charges_e": {"O1": -1.07, "C2": 2.17, "O3": -1.1}, "work_function_eV": {"the_layer_alone": 6.13, "with_it": 5.95}, "wavenumbers_cm-1": "19 29 55 62 79 617 621 1311 2324", "to_the_nearest_spectators_Å": ["C2–O(l) 3.30", "C2–O(l) 3.31", "O3–O(l) 3.63"], "structure_Å": "O1 0.00 0.00 3.64; C2 0.93 0.53 3.18; O3 1.86 1.07 2.71; O(l) -0.72 2.63 1.23; O(l) 1.93 -1.95 1.24; O(l) 4.73 2.72 1.22"}, "run_times": ["a search for a fragment's layers with the learned potential PET-MAD (114 atoms): 1,346 s on 16 vCPUs (AMD EPYC).", "anneals by molecular dynamics, and relaxations with a learned potential, and not DFT (102 atoms): 136 s on one shared H100.", "relaxations with a learned potential, and not DFT, 2 runs (102 to 105 atoms): 1 to 2 s each on one shared H100.", "rev-vdW-DF2 relaxation of a slab in our DFT code, 9 runs (102 to 105 atoms): 75 to 265 s each on 16 vCPUs (AMD EPYC).", "rev-vdW-DF2 single point on a slab in our DFT code, with a search for lower electronic states, 3 runs (102 to 105 atoms): 43 to 879 s each on 16 vCPUs (AMD EPYC).", "a search for a fragment's poses with the learned potential PET-MAD (99 atoms): 203 s on 16 vCPUs (AMD EPYC).", "a search for a fragment's poses among spectators with the learned potential PET-MAD (105 atoms): 259 s on 16 vCPUs (AMD EPYC).", "r²SCAN+rVV10 single point on a slab in our DFT code, with a search for lower electronic states, 2 runs (102 to 105 atoms): 228 to 322 s each on 16 vCPUs (AMD EPYC).", "optB88-vdW single point on a slab in our DFT code, with a search for lower electronic states, 2 runs (102 to 105 atoms): 60 to 78 s each on 16 vCPUs (AMD EPYC).", "RPBE single point on a slab in our DFT code, with a search for lower electronic states, 2 runs (102 to 105 atoms): 57 to 61 s each on 16 vCPUs (AMD EPYC).", "rev-vdW-DF2 force constants of an adsorbate by finite differences in our DFT code (105 atoms): 691 s on 16 vCPUs (AMD EPYC)."]}